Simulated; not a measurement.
{"formula": "Ra3MnSn2O9", "space_group": "P-3m1", "property": "band gap", "method": {"name": "HSE06, without phonons or spin–orbit coupling, but for the values that name the coupling", "program": "dft", "known_error": "In our tests on 44 magnetic insulators of 3d metals, HSE06 missed the measured gap, mostly an edge of absorption, by 0.7 eV on average, and was usually too wide."}, "notes": ["Whether the gap is direct is judged in the zone of the magnetic cell, which is twice as large as the crystal's primitive cell and folds its bands.", "That is with the moments along c, and is only an estimate, since a magnet's band edges may be other states in the two methods.", "The remaining notes are on the crystal's structure and ground state.", "Nearly all the compounds of Ra from which the hull is built are copies of like elements' compounds, so a missing competing phase is likelier than usual.", "r²SCAN+U can choose the wrong magnetic order, or give one to a crystal that really has none."], "caution": "The crystal's structure or ground state is in some doubt; see the notes after the results.", "structure": {"cell": {"a": 5.817, "c": 7.121}, "sites": [["Ra", "1a", 0, 0, 0], ["Ra", "2d", "1/3", "2/3", 0.3369], ["Mn", "1b", 0, 0, 0.5], ["Sn", "2d", "1/3", "2/3", 0.8279], ["O", "3e", 0.5, 0, 0], ["O", "6i", 0.1608, 0.8392, 0.6603]], "relaxed_in": "r²SCAN+U (U = 1.7 eV on Mn)", "starting_structure": "a guess, made by putting other elements into a structure that a learned potential had relaxed, and scaling its cell"}, "values": {"band_gap_eV": 1.8, "gap_type": "indirect", "least_direct_gap_eV": 1.9, "band_gap_with_spin_orbit_eV": 1.71, "sizes_of_the_largest_moments_within_atomic_spheres_μB": {"Mn": 2.77}}, "ground_state": {"method": "r²SCAN+U", "program": "dft", "energy_above_hull_meV_per_atom": 86, "band_gap_eV": 0.87, "band_gap_with_spin_orbit_eV": 0.77, "magnetic_order": "antiferromagnetic", "kind_of_order_is_decided_in_this_method": false}, "notes_on_the_results": {"notes": ["The gap with spin–orbit coupling is HSE06's, less the 0.09 eV that the coupling takes from the gap in r²SCAN+U on this structure.", "The remaining notes are on the crystal's structure and ground state.", "The magnetic order is undecided, since the lowest states are too close to rank with confidence.", "The gap depends on the order: in r²SCAN+U and on the same k-points, another state, with a net moment of 3.0 μB per formula unit, has a gap that is 0.25 eV narrower."]}, "run_times": {"this_property": ["HSE06 single point with band energies, 2 runs (30 atoms, 12 k-points, spin-polarised): 51 s (bands at 1 k-point) and 79 s (bands at 3 k-points) on 32 vCPUs (Intel Xeon)."]}}